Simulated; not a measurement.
{"formula": "Cs2Te5", "space_group": "Cmcm", "property": "orbital make-up of the electronic states", "method": {"name": "r²SCAN+rVV10, with Löwdin's projections of the states", "program": "our DFT code", "known_error": "In our tests on 61 crystals, our DFT code and VASP agreed within 0.05 eV on a centre and 1 point on a share nine times in ten, but another choice of orbitals often changes a share by 10 to 60% of itself, and typically moves a centre by 0.1 eV, or by 0.3 for an early metal's d and 0.7 for a metal's p."}, "notes": ["Our DFT code projects the states on free atoms' orbitals, made orthogonal by Löwdin's method, and our own script averages over energy, so counts and shares are approximate.", "A shell's centre is the mean energy of the middle 80% of its filled states, over all its element's atoms, and its marks are the means around their 10% and 90% points. Its count includes its share of the bonds, so a formally empty shell has one too.", "Energies are from the valence-band top, and states are counted down to −17 eV. A shell may have gaps between its marks, so its centre is a mean and needn't be a level. Weight in a distant band can pull a mark far out, and the centre too.", "The shares of the highest filled and the lowest empty state are means over any states that are degenerate with them. Those within 0.3 eV can differ, since a flatter band nearby can outweigh that state.", "The rest of the states lies in shells that aren't named, such as most elements' outer s, or in no orbital, as between the atoms. Most metals' empty p shells aren't projected on, so their neighbours' counts and shares take in part of that weight.", "The empty d shell of Cs isn't projected on, so the other atoms' shares take in part of that weight.", "These states are calculated without spin–orbit coupling, which would split Cs 5p and Te 5p.", "The remaining notes are on the crystal's structure and ground state.", "Without spin–orbit coupling, a narrow gap in r²SCAN+rVV10 of a compound of Sb, Te, Hg or Tl can be too wide as well as too narrow."], "values": {"filled_shells": {"Cs 5p": {"electrons_per_atom": 6.0, "centre_eV": -8.77, "lower_mark_eV": -9.0, "upper_mark_eV": -8.5}, "Te 5s": {"electrons_per_atom": 1.9, "centre_eV": -10.95, "lower_mark_eV": -12.7, "upper_mark_eV": -7.4}, "Te 5p": {"electrons_per_atom": 4.3, "centre_eV": -2.43, "lower_mark_eV": -5.4, "upper_mark_eV": -0.7}}, "shares_within_0.3_eV_of_the_valence_band_top_percent": {"Te 5p": 97, "Te 5s": 1, "the rest": 2}, "shares_within_0.3_eV_of_the_conduction_band_bottom_percent": {"Te 5p": 83, "Te 5s": 11, "the rest": 6}, "shares_of_the_highest_filled_state_percent": {"Te 5p": 99, "the rest": 1}, "shares_of_the_lowest_empty_state_percent": {"Te 5p": 85, "Te 5s": 11, "the rest": 4}}, "structure": {"cell": {"a": 9.37, "b": 12.266, "c": 10.166}, "sites": [["Cs", "4c", 0, 0.0689, 0.25], ["Cs", "4c", 0, 0.711, 0.25], ["Te", "4c", 0, 0.3881, 0.25], ["Te", "16h", 0.2317, 0.3915, 0.0386]], "relaxed_in": "r²SCAN+rVV10", "starting_structure": "a calculated one from the Materials Project"}, "ground_state": {"method": "r²SCAN+rVV10", "program": "our DFT code", "energy_above_hull_meV_per_atom": 0, "magnetic_order": "none"}, "notes_on_the_results": {"notes": ["The highest energy at which Cs 5p holds most of the states is −8.30 eV, and the next band begins 3.75 eV above that."]}, "run_times": {"this_property": ["Our DFT code, r²SCAN+rVV10 single point with density of states (14 atoms, 48 k-points, 384-point k-mesh for the density of states): 45 s on 16 vCPUs (AMD EPYC)."]}}